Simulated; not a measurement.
{"formula": "AgSeF5", "space_group": "Pnma", "property": "spin–orbit splittings at the band edges", "method": {"name": "r²SCAN with spin–orbit coupling", "program": "dft", "known_error": "In our tests on 11 semiconductors with no atom heavier than tellurium, r²SCAN's split-off energies were typically 5% under the measured ones (in Carrier and Wei, arXiv:cond-mat/0403409), while its gaps are usually too narrow, and its spin splittings have had only one test against measurement (Sakano et al., arXiv:1205.3005)."}, "notes": ["The bands, and so the gap, were made self-consistent with spin–orbit coupling, with no atom moved.", "The crystal has an inversion, which with time reversal keeps every level twofold, so no band's spins are split.", "Coordinates of k are in the reciprocal axes of the conventional cell.", "The remaining notes are on the crystal's structure and ground state.", "r²SCAN+rVV10 puts Cu's and Ag's filled d levels too high, so such a compound's gap is typically 1 to 2 eV too narrow, and can close."], "values": {"r²SCAN_gap_without_the_coupling_eV": 3.72, "r²SCAN_gap_with_the_coupling_eV": 3.58, "valence_top_at": "near k = (0, 0.25, 0)", "conduction_bottom_at": "Γ", "valence_spin_splitting_meV": 0, "valence_spin_splitting_coefficient_α_eV_Å": 0, "conduction_spin_splitting_meV": 0, "conduction_spin_splitting_coefficient_α_eV_Å": 0}, "structure": {"cell": {"a": 15.586, "b": 5.551, "c": 4.358}, "sites": [["Ag", "4c", 0.0617, 0.25, 0.2156], ["Se", "4c", 0.3469, 0.25, 0.0699], ["F", "4c", 0.4324, 0.25, 0.8093], ["F", "8d", 0.082, 0.5083, 0.7524], ["F", "8d", 0.195, 0.5174, 0.3152]], "relaxed_in": "r²SCAN+rVV10", "starting_structure": "a guess, made by putting other elements into another crystal's structure, and relaxing or resizing it with learned potentials"}, "ground_state": {"method": "r²SCAN+rVV10", "program": "dft", "energy_above_hull_meV_per_atom": 0, "magnetic_order": "none"}, "notes_on_the_results": {"notes": ["Without the coupling, neither edge is a threefold level that lies clear of the other bands, so no split-off energy is given.", "The remaining notes are on the crystal's structure and ground state.", "An estimate puts this formula's other structure higher. It rests on a stored DFT result in the DFT code's r²SCAN, shifted by a fit to the scale of the DFT code's r²SCAN+rVV10. Only the shift depends on a structure that a learned potential relaxed."]}, "run_times": {"this_property": ["r²SCAN single point (28 atoms, 24 k-points): 23 s on 4 vCPUs (Intel Xeon).", "r²SCAN single point (28 atoms, 112 k-points): 15 s on 16 vCPUs (Intel Xeon).", "r²SCAN single point with band energies (28 atoms, 24 k-points, bands at 57 k-points): 23 s on 16 vCPUs (Intel Xeon).", "r²SCAN single point with band energies (28 atoms, 24 k-points, bands at 4 k-points): 28 s on 4 vCPUs (Intel Xeon).", "r²SCAN+SOC single point with band energies (28 atoms, 24 k-points, with a search for the band edges over many further k-points): 57 s on 16 vCPUs (Intel Xeon).", "Together these used 29 vCPU-minutes."]}}